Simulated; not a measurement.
{"material": "AlN with Ga on 16.7% of the cation sites, stress-free", "series": ["AlN with 8 X on cation sites, in a cell of 48 formula units, stress-free: the element X changes", "AlN with n Ga on cation sites, in a cell of 48 formula units, stress-free: the number n changes", "Wurtzites with 8 Ga on cation sites, in a cell of 48 formula units, stress-free: the host changes"], "method": "Plane-wave PAW DFT in our DFT code, with static nuclei, in a neutral periodic cell of 48 formula units, Al40Ga8N48. Structures were searched with the learned potential PET-MAD, which also proposed the steps, and relaxed on r²SCAN+rVV10's forces at the k-point (¼, ¼, ¼). Values in r²SCAN, PBEsol and LDA are each relaxed again in that functional, on its own lattice, and HSE06's are single points on the r²SCAN+rVV10 structures. Energies, gaps and charges are taken on four k-points that include Γ, after a search for lower electronic states, which also tries spin in the main method, and in the others if the gap is narrow. A gap is between the last filled and the first empty level there, a defect's included. The smooth cutoff is centred at 570 eV, or 510 eV in HSE06. The cell's size and c/a are free, and it keeps its hexagonal or cubic shape. The cations are in one fixed quasi-random arrangement. Coordinations are Hoppe's effective ones, with their weighted bond lengths. The layered structure is the wurtzite's own cell, relaxed with each column's mean buckling held at zero, so it needn't be a minimum. Rock salt and zinc blende have a quasi-random arrangement of their own. Two cells' levels are lined up by the mean electrostatic potential at their N atoms. There is no vibrational, surface or interface energy.", "known_errors": ["The checks against measurements give mean differences, for r²SCAN+rVV10 unless another method is named. Our marks were set beforehand. A value's is in brackets, and changes between compositions or stresses have to be within 50% of their size, with 80% going the right way.", "The lattice constant a, against AlScN and GaScN films: 0.8% off on 13 values (mark 1%); the changes are 31% off; 9 of 9 go the right way. This met our marks.", "The ratio c/a, against AlScN, AlBN, GaScN and ZnMgO films: 0.9% off on 20 values (mark 1.5%); the changes are 33% off; 12 of 12 go the right way. This met our marks.", "The HSE06 gap, against AlScN, AlBN, AlYN and ZnMgO films: 12% off on 13 values (mark 10%); the changes are 39% off; 7 of 8 go the right way. This missed our marks.", "The dopant's share past which rock salt is lower than wurtzite, against where it first appears in films: 33% off on 4 values (mark 25%). This missed our marks. It's 49% against 35 to 40% in AlScN, 37% against 58% in ZnMgO, and 19% against 30% in AlCrN.", "Other dopants weren't checked, nor the effects of vacancies or strain.", "VASP's r²SCAN+rVV10 differs by 1% on 7 energies (of 339 meV per formula unit on average).", "In undoped crystals, on 33 energies (of 350 meV per formula unit on average), the differences from the RPA are 3% for r²SCAN+rVV10, 5% for r²SCAN, 9% for PBEsol, 6% for LDA and 4% for HSE06.", "A doped cell's stress-free phases are searched twice, the second time harder. So a lower form may remain.", "Another quasi-random arrangement of the dopants changed 36 energies between phases by 5% on average, and 27 meV per formula unit at most."], "energy_over_the_wurtzite_phase_meV_per_formula_unit": {"layered hexagonal (held flat)": {"r²SCAN+rVV10": 289.1, "r²SCAN": 299.1, "PBEsol": 256.5, "LDA": 258.2, "HSE06": 287.9, "methods_agree_on_the_sign": "yes"}, "rock salt": {"r²SCAN+rVV10": 426.7, "r²SCAN": 470.5, "PBEsol": 341.8, "LDA": 333.9, "HSE06": 426.9, "methods_agree_on_the_sign": "yes"}, "zinc blende": {"r²SCAN+rVV10": 38.2, "r²SCAN": 38.6, "PBEsol": 35.1, "LDA": 35.2, "HSE06": 42.8, "methods_agree_on_the_sign": "yes"}}, "lowest_of_these": {"r²SCAN+rVV10": "wurtzite", "r²SCAN": "wurtzite", "PBEsol": "wurtzite", "LDA": "wurtzite", "HSE06": "wurtzite"}, "changes": {"from": "AlN, stress-free", "the layered hexagonal (held flat) phase's energy over the wurtzite phase's, in meV per formula unit": {"r²SCAN+rVV10": 71.7, "r²SCAN": 71.7, "PBEsol": 71.8, "LDA": 77.0, "HSE06": 72.0, "methods_agree_on_the_sign": "yes"}, "the rock salt phase's energy over the wurtzite phase's, in meV per formula unit": {"r²SCAN+rVV10": 125.8, "r²SCAN": 128.3, "PBEsol": 133.1, "LDA": 139.9, "HSE06": 136.5, "methods_agree_on_the_sign": "yes"}, "the zinc blende phase's energy over the wurtzite phase's, in meV per formula unit": {"r²SCAN+rVV10": -9.7, "r²SCAN": -9.7, "PBEsol": -9.4, "LDA": -9.9, "HSE06": -9.5, "methods_agree_on_the_sign": "yes"}, "the wurtzite phase's gap, in eV": {"r²SCAN+rVV10": -0.52, "r²SCAN": -0.52, "PBEsol": -0.44, "LDA": -0.46, "HSE06": -0.47, "methods_agree_on_the_sign": "yes"}, "the wurtzite phase's last filled and first empty levels, in eV": {"HSE06": [0.22, -0.25]}}, "phases": {"wurtzite": {"search": "PET-MAD relaxed 51 starts, of which 51 kept this phase, and r²SCAN+rVV10 refined 2.", "r²SCAN+rVV10": {"a_A": 3.115, "c_A": 5.012, "c_over_a": 1.609, "mean_u": 0.3804, "least_and_most_buckling_of_a_column_A": [0.56, 0.62], "volume_per_cation_site_A3": 21.06, "by_element": {"Al": {"coordination": 4.0, "bond_A": 1.89, "bader_charge_e": 2.5}, "Ga": {"coordination": 4.0, "bond_A": 1.942, "bader_charge_e": 1.66}, "N": {"coordination": 4.0, "bond_A": 1.897, "bader_charge_e": -2.36}}}, "r²SCAN": {"a_A": 3.119, "c_A": 5.019}, "PBEsol": {"a_A": 3.123, "c_A": 5.024}, "LDA": {"a_A": 3.098, "c_A": 4.984}, "gap_eV": {"r²SCAN+rVV10": 4.37, "r²SCAN": 4.38, "PBEsol": 3.67, "LDA": 3.96, "HSE06": 5.16}}, "layered hexagonal (held flat)": {"r²SCAN+rVV10": {"a_A": 3.293, "c_A": 4.221, "c_over_a": 1.282, "mean_u": 0.5, "least_and_most_buckling_of_a_column_A": [0.0, 0.0], "volume_per_cation_site_A3": 19.82, "by_element": {"Al": {"coordination": 4.6, "bond_A": 1.944, "bader_charge_e": 2.53}, "Ga": {"coordination": 4.5, "bond_A": 1.983, "bader_charge_e": 1.74}, "N": {"coordination": 4.6, "bond_A": 1.95, "bader_charge_e": -2.4}}}, "r²SCAN": {"a_A": 3.296, "c_A": 4.229}, "PBEsol": {"a_A": 3.304, "c_A": 4.231}, "LDA": {"a_A": 3.278, "c_A": 4.189}, "gap_eV": {"r²SCAN+rVV10": 3.53, "r²SCAN": 3.54, "PBEsol": 2.89, "LDA": 3.15, "HSE06": 4.32}, "last_filled_and_first_empty_levels'_shifts_from_the_wurtzite_phase_eV": {"HSE06": [1.1, 0.25]}}, "rock salt": {"search": "PET-MAD relaxed 51 starts, of which 51 kept this phase, and r²SCAN+rVV10 refined 2.", "r²SCAN+rVV10": {"a_A": 4.066, "volume_per_cation_site_A3": 16.81, "by_element": {"Al": {"coordination": 6.0, "bond_A": 2.026, "bader_charge_e": 2.54}, "Ga": {"coordination": 6.0, "bond_A": 2.065, "bader_charge_e": 1.8}, "N": {"coordination": 6.0, "bond_A": 2.032, "bader_charge_e": -2.42}}}, "r²SCAN": {"a_A": 4.071}, "PBEsol": {"a_A": 4.077}, "LDA": {"a_A": 4.043}, "gap_eV": {"r²SCAN+rVV10": 4.19, "r²SCAN": 4.17, "PBEsol": 3.35, "LDA": 3.46, "HSE06": 4.92}, "last_filled_and_first_empty_levels'_shifts_from_the_wurtzite_phase_eV": {"HSE06": [0.71, 0.47]}}, "zinc blende": {"search": "PET-MAD relaxed 51 starts, of which 51 kept this phase, and r²SCAN+rVV10 refined 2.", "r²SCAN+rVV10": {"a_A": 4.386, "volume_per_cation_site_A3": 21.09, "by_element": {"Al": {"coordination": 4.0, "bond_A": 1.89, "bader_charge_e": 2.49}, "Ga": {"coordination": 4.0, "bond_A": 1.944, "bader_charge_e": 1.63}, "N": {"coordination": 4.0, "bond_A": 1.898, "bader_charge_e": -2.35}}}, "r²SCAN": {"a_A": 4.391}, "PBEsol": {"a_A": 4.396}, "LDA": {"a_A": 4.361}, "gap_eV": {"r²SCAN+rVV10": 3.87, "r²SCAN": 3.91, "PBEsol": 3.19, "LDA": 3.24, "HSE06": 4.52}, "last_filled_and_first_empty_levels'_shifts_from_the_wurtzite_phase_eV": {"HSE06": [-0.12, -0.76]}}}, "r²SCAN+rVV10_structure_of_the_wurtzite_phase": {"cell_A": [[9.344, 0.0, 0.0], [0.0, 10.79, 0.0], [0.0, 0.0, 10.025]], "fractional_positions": {"Al": "0.0003 0.0004 0.9997; 0.1662 0.2497 0.9997; 0.0003 0.1659 0.2496; 0.1657 0.4154 0.2491; 0.9993 0.0003 0.4997; 0.1655 0.2498 0.4998; 0.9999 0.1665 0.7496; 0.1647 0.4152 0.7512; 0.0004 0.5003 0.9987; 0.1653 0.7506 0.0000; 0.0002 0.6671 0.2499; 0.1658 0.9177 0.2486; 0.9998 0.5003 0.5010; 0.1646 0.7508 0.4999; 0.9994 0.6666 0.7498; 0.1651 0.9176 0.7510; 0.3326 0.0001 0.9997; 0.4999 0.2496 0.0011; 0.3328 0.1670 0.2487; 0.5001 0.4149 0.2492; 0.5009 0.2493 0.4989; 0.3327 0.1666 0.7509; 0.3324 0.4991 0.0012; 0.5004 0.7500 0.9991; 0.4995 0.9181 0.2502; 0.5012 0.7508 0.5014; 0.5007 0.9176 0.7501; 0.8339 0.2503 0.9987; 0.6669 0.1663 0.2509; 0.6679 0.9999 0.4997; 0.8336 0.2494 0.5008; 0.6673 0.1661 0.7488; 0.8344 0.4164 0.7499; 0.6673 0.5003 0.9989; 0.8343 0.7496 0.9987; 0.8346 0.9170 0.2507; 0.6673 0.4998 0.5013; 0.8342 0.7500 0.5008; 0.6681 0.6675 0.7501; 0.8341 0.9167 0.7486", "Ga": "0.3328 0.0003 0.5004; 0.5009 0.4150 0.7518; 0.3325 0.6673 0.2496; 0.3330 0.4991 0.4994; 0.3325 0.6681 0.7516; 0.6672 0.0001 0.0004; 0.8342 0.4160 0.2505; 0.6673 0.6676 0.2507", "N": "0.9997 0.0006 0.1894; 0.1658 0.2494 0.1893; 0.9996 0.1664 0.4399; 0.1616 0.4146 0.4379; 0.9999 0.0007 0.6894; 0.1665 0.2495 0.6900; 0.0001 0.1665 0.9393; 0.1664 0.4159 0.9404; 0.0037 0.5023 0.1878; 0.1622 0.7527 0.1885; 0.9995 0.6660 0.4399; 0.1622 0.9155 0.4377; 0.0005 0.5001 0.6907; 0.1620 0.7530 0.6890; 0.0004 0.6663 0.9389; 0.1662 0.9169 0.9404; 0.3330 0.0005 0.1901; 0.5006 0.2484 0.1904; 0.3328 0.1709 0.4379; 0.5048 0.4148 0.4385; 0.3326 0.9998 0.6952; 0.4999 0.2451 0.6879; 0.3334 0.1670 0.9408; 0.4998 0.4164 0.9458; 0.3330 0.4956 0.1904; 0.5003 0.7547 0.1870; 0.3332 0.6712 0.4441; 0.5038 0.9153 0.4391; 0.3294 0.4977 0.6928; 0.5039 0.7522 0.6900; 0.3326 0.6663 0.9464; 0.4963 0.9152 0.9385; 0.6673 0.9999 0.1952; 0.8336 0.2456 0.1881; 0.6676 0.1664 0.4405; 0.8336 0.4163 0.4454; 0.6674 0.9998 0.6899; 0.8336 0.2499 0.6904; 0.6666 0.1706 0.9378; 0.8339 0.4169 0.9398; 0.6635 0.4984 0.1872; 0.8375 0.7523 0.1881; 0.6671 0.6664 0.4453; 0.8338 0.9161 0.4406; 0.6704 0.5018 0.6902; 0.8341 0.7502 0.6901; 0.6670 0.6669 0.9398; 0.8375 0.9149 0.9377"}}, "run_times": ["one phase's search with PET-MAD, and its r²SCAN+rVV10 relaxations in our DFT code, 3 runs (96 atoms): 114 to 133 s each on 4 vCPUs (AMD EPYC).", "one phase's search with PET-MAD, and its r²SCAN+rVV10 relaxations in our DFT code, 3 runs (96 atoms): 128 to 201 s each on 8 vCPUs (AMD EPYC).", "one route's r²SCAN+rVV10 relaxations and elastic bands in our DFT code, with starts and steps from PET-MAD (96 atoms): 553 s on 4 vCPUs (AMD EPYC).", "r²SCAN+rVV10 single points in our DFT code, with a search for lower electronic states and Bader charges (96 atoms): 231 s on 16 vCPUs (AMD EPYC).", "the phases, bands and saddle relaxed again in r²SCAN, in our DFT code, with steps from PET-MAD (96 atoms): 269 s on 8 vCPUs (AMD EPYC).", "r²SCAN single points in our DFT code, with a search for lower electronic states (96 atoms): 47 s on 16 vCPUs (AMD EPYC).", "the phases, bands and saddle relaxed again in PBEsol, in our DFT code, with steps from PET-MAD (96 atoms): 297 s on 8 vCPUs (AMD EPYC).", "PBEsol single points in our DFT code, with a search for lower electronic states (96 atoms): 31 s on 16 vCPUs (AMD EPYC).", "the phases, bands and saddle relaxed again in LDA, in our DFT code, with steps from PET-MAD (96 atoms): 180 s on 8 vCPUs (AMD EPYC).", "LDA single points in our DFT code, with a search for lower electronic states (96 atoms): 41 s on 16 vCPUs (AMD EPYC).", "HSE06 single points in our DFT code, with a search for lower electronic states (96 atoms): 30 s on one H200."]}